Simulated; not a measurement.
{"formula": "TiSbS2", "space_group": "R-3m", "property": "relaxed structure and formation energy", "method": {"name": "r²SCAN", "program": "dft", "known_error": "On compounds other than oxides and halides in our tests, it missed measured formation enthalpies by 0.06 eV per atom and volumes by 1.6% on average. Its competing phases and elements may have used any of our builds. Put on one zero, their energies agreed within 0.13 meV per atom in nine of ten, but about one magnetic run in fifty ended in another state."}, "notes": ["A learned potential took the relaxation's first steps, and DFT finished it. No distortion of lower symmetry was looked for, except any that an order of spins or orbitals brings, so the crystal may be unstable against one.", "The values with spin–orbit coupling rest on a further run, with no atom moved. All the others leave it out.", "The hull is built from a list of measured and predicted phases of these elements, in the same method. Most of those were relaxed by a learned potential and then loosely by DFT, which in a few left the potential's cell as it was.", "In our tests the cohesive energies of 22 transition metals missed by 0.4 eV per atom on average, and a compound carries its elements' errors in proportion.", "The states at the Fermi level are averaged over about 0.1 eV.", "Our list of phases has no other structure of this formula, so none was compared."], "structure": {"cell": {"a": 3.398, "c": 25.157}, "sites": [["Ti", "3a", 0, 0, 0], ["Sb", "3b", 0, 0, 0.5], ["S", "6c", 0, 0, 0.3905]], "relaxed_in": "r²SCAN", "before_relaxation": {"source": "a calculated one from the Alexandria database", "space_group": "R-3m", "cell": {"a": 3.395, "c": 25.325}, "sites": [["Ti", "3a", 0, 0, 0], ["Sb", "3b", 0, 0, 0.5], ["S", "6c", 0, 0, 0.3907]]}}, "values": {"formation_energy_eV_per_atom": -1.023, "energy_above_hull_meV_per_atom": 100, "cohesive_energy_eV_per_atom": 4.31, "band_gap_eV": 0.0, "states_at_fermi_level_per_eV_per_atom": 0.49, "unenhanced_sommerfeld_coefficient_mJ_per_K2_per_mol_of_atoms": 1.16, "density_g_per_cm3": 4.63, "volume_Å3_per_atom": 20.96, "magnetic_order": "none", "formation_energy_with_spin_orbit_eV_per_atom": -1.024, "band_gap_with_spin_orbit_eV": 0.0, "states_at_fermi_level_with_spin_orbit_per_eV_per_atom": 0.47, "dimensions_of_bonding": 3, "is_polar": false, "nearest_neighbours_Å": {"Ti–S": 2.43, "Sb–S": 2.75}, "neighbours": {"Ti": "6 S at 2.43 Å and 6 Ti at 3.40 Å [TiS₆ octahedron]", "Sb": "2 S at 2.75 Å (180° apart)", "S": "3 Ti at 2.43 Å and 1 Sb at 2.75 Å"}, "shortest_distances_of_other_pairs_Å": {"Sb–Sb": 3.4}, "lowest_mixture_of_other_formulas": [{"formula": "TiS2", "space_group": "P-3m1", "share_of_atoms": 0.75, "formation_energy_eV_per_atom": -1.498, "structure_is_from": "the Materials Project"}, {"formula": "Sb", "share_of_atoms": 0.25}], "energy_above_that_mixture_meV_per_atom": 100}, "notes_on_the_results": {"notes": ["Through its 6 S, Ti shares edges with 6 Ti. That count leaves out Sb.", "The formation energy is relative to ω-Ti (lower in r²SCAN than its usual form), rhombohedral Sb and orthorhombic S₈.", "No lower state came from starting with parallel or opposed spins."]}, "run_times": {"relaxation_and_ground_state": ["The learned potential PET-MAD, first guess at the structure, which DFT may not use (4 atoms): 15 s on 4 vCPUs (AMD EPYC).", "r²SCAN single point, 8 runs: from 4 s (4 atoms, 432 k-points, light settings) to 13 s (8 atoms, 216 k-points, spin-polarised, light settings) on 4 vCPUs (AMD EPYC), summing to 67 s.", "r²SCAN single point (8 atoms, 256 k-points, spin-polarised, light settings): 6 s on 16 vCPUs (AMD EPYC).", "r²SCAN relaxation (4 atoms, 578 k-points, 6 steps): 12 s on 4 vCPUs (AMD EPYC).", "r²SCAN relaxation (4 atoms, 2,646 k-points, 6 steps): 12 s on 16 vCPUs (AMD EPYC).", "r²SCAN single point with band energies (4 atoms, 675 k-points, bands at 267 k-points): 11 s on 4 vCPUs (AMD EPYC).", "r²SCAN single point with density of states (4 atoms, 2,000 k-points): 16 s on 4 vCPUs (AMD EPYC).", "r²SCAN+SOC single point with density of states (4 atoms, 2,000 k-points): 14 s on 16 vCPUs (AMD EPYC).", "Together these used 17 vCPU-minutes."]}}